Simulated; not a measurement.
{"formula": "K2BiIO6", "space_group": "Fm-3m", "property": "relaxed structure and formation energy", "method": {"name": "r²SCAN", "program": "dft", "known_error": "On oxides and halides in our tests, it missed measured formation enthalpies by 0.07 eV per atom and volumes by 1% on average. Its competing phases and elements may have used any of our builds. Put on one zero, their energies agreed within 0.13 meV per atom in nine of ten, but about one magnetic run in fifty ended in another state."}, "notes": ["A learned potential took the relaxation's first steps, and DFT finished it. No distortion of lower symmetry was looked for, except any that an order of spins or orbitals brings, so the crystal may be unstable against one.", "The values with spin–orbit coupling rest on a further run, with no atom moved. All the others leave it out. In our tests on four compounds of Pb, formation energies lay 0.12 eV per atom below measured enthalpies on average without the coupling, and 0.03 below with it.", "The hull is built from a list of measured and predicted phases of these elements, in the same method. Most of those were relaxed by a learned potential and then loosely by DFT, which in a few left the potential's cell as it was.", "Without spin–orbit coupling, which lowers free atoms of Tl, Pb, Bi and Po, the cohesive energy is too high.", "The formation energy is relative to bcc K, rhombohedral Bi, solid I₂ and O₂ molecules.", "The gap in r²SCAN is typically 20 to 30% too narrow, by our tests.", "With spin–orbit coupling a gap in r²SCAN is usually too narrow, so it needn't be nearer the real one than the gap without."], "values": {"formation_energy_eV_per_atom": -1.168, "energy_above_hull_meV_per_atom": 0, "cohesive_energy_eV_per_atom": 3.4, "band_gap_eV": 1.7, "gap_is_direct": false, "least_direct_gap_eV": 2.18, "density_g_per_cm3": 5.76, "volume_Å3_per_atom": 14.69, "magnetic_order": "none", "formation_energy_with_spin_orbit_eV_per_atom": -1.102, "band_gap_with_spin_orbit_eV": 1.51, "least_direct_gap_with_spin_orbit_eV": 2.03, "dimensions_of_bonding": 3, "is_polar": false, "nearest_neighbours_Å": {"I–O": 1.89, "Bi–O": 2.3, "K–O": 2.97}, "neighbours": {"K": "12 O at 2.97 Å [KO₁₂ cuboctahedron]", "Bi": "6 O at 2.30 Å [BiO₆ octahedron]", "I": "6 O at 1.89 Å [IO₆ octahedron]", "O": "1 I at 1.89 Å, 1 Bi at 2.30 Å (I–O–Bi 180°) and 4 K at 2.97 Å"}, "shortest_distances_of_other_pairs_Å": {"K–Bi": 3.63}, "lowest_mixture_of_other_formulas": [{"formula": "K4I2O9", "space_group": "P6_3/mmc", "share_of_atoms": 0.375, "formation_energy_eV_per_atom": -1.098, "structure_is_from": "the Materials Project"}, {"formula": "Bi4O7", "space_group": "P-1", "share_of_atoms": 0.275, "formation_energy_eV_per_atom": -1.197, "structure_is_from": "the Materials Project"}, {"formula": "K3IO5", "space_group": "P3_121", "share_of_atoms": 0.225, "formation_energy_eV_per_atom": -1.256, "structure_is_by_analogy": true}, {"formula": "KIO3", "space_group": "R3", "share_of_atoms": 0.125, "formation_energy_eV_per_atom": -0.994, "structure_is_from": "the Materials Project"}], "energy_above_that_mixture_meV_per_atom": -20}, "structure": {"cell": {"a": 8.377}, "sites": [["K", "8c", 0.25, 0.25, 0.25], ["Bi", "4a", 0, 0, 0], ["I", "4b", 0.5, 0.5, 0.5], ["O", "24e", 0.2744, 0, 0]], "relaxed_in": "r²SCAN", "before_relaxation": {"source": "a calculated one from the Alexandria database", "space_group": "Fm-3m", "cell": {"a": 8.473}, "sites": [["K", "8c", 0.25, 0.25, 0.25], ["Bi", "4a", 0, 0, 0], ["I", "4b", 0.5, 0.5, 0.5], ["O", "24e", 0.2738, 0, 0]]}}, "notes_on_the_results": {"notes": ["Through its 6 O, Bi shares corners with 6 I. Through its 6 O, I shares corners with 6 Bi. That count leaves out K.", "No other structure of this formula was found to lie lower.", "No moments survive from a start with parallel spins.", "The band gap is indirect, from X to L. The least direct gap lies at L."]}, "run_times": {"relaxation_and_ground_state": ["The learned potential PET-MAD, first guess at the structure, which DFT may not use (10 atoms): 10 s on 4 vCPUs (AMD EPYC).", "r²SCAN single point, 3 runs (10 atoms): from 7 s (4×4×4 k-mesh) to 10 s (7×7×7 k-mesh) on 4 vCPUs (Intel Xeon), summing to 26 s.", "r²SCAN relaxation (10 atoms, 4×4×4 k-mesh, 5 steps): 9 s on 4 vCPUs (Intel Xeon).", "r²SCAN single point with band energies, 3 runs (10 atoms, 4×4×4 k-mesh): from 8 s (bands at 21 k-points) to 12 s (bands at 34 k-points) on 4 vCPUs (Intel Xeon), summing to 30 s.", "r²SCAN+SOC single point with band energies (10 atoms, 4×4×4 k-mesh, bands at 7 k-points): 16 s on 4 vCPUs (Intel Xeon).", "r²SCAN+SOC single point with band energies (10 atoms, 4×4×4 k-mesh, with a search for the band edges over many further k-points): 7 s on 16 vCPUs (AMD EPYC).", "Together these used 7.9 vCPU-minutes."]}}